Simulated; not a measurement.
{"formula": "RuIrO4", "space_group": "Cmmm", "property": "Raman spectrum", "method": {"name": "harmonic modes at Γ, from force constants by displacements in r²SCAN", "program": "The DFT code, with our own scripts for the modes and their symmetries", "known_error": "In our tests on 8 metals, half of 23 measured Raman lines were met within 2.1%, but three were 13 to 15% off."}, "notes": ["Only a few kinds of bond are examined in naming a mode's motion, so it may also stretch others.", "The lines' areas aren't calculated.", "The magnetic order has less symmetry than the atoms, and the modes are averaged over its domains, so any splitting that it causes is left out.", "Scattering by magnons is left out.", "The k-points can move a metal's low modes far: in our tests a denser mesh raised one by half in one metal, and made a large imaginary one real in another.", "The values leave out spin–orbit coupling.", "The remaining notes are on the crystal's structure and ground state.", "Without a U, r²SCAN can turn an insulating oxide or halide with moments into a metal.", "The magnetic orders were compared without spin–orbit coupling, which is strong on Ru, and can change which is lowest.", "r²SCAN can give a metal moments that are too large, or that the real one lacks, and can choose the wrong order."], "caution": "Some of these results are doubtful; see the notes after them.", "structure": {"cell": {"a": 6.348, "b": 6.344, "c": 3.137}, "sites": [["Ru", "2a", 0, 0, 0], ["Ir", "2c", 0.5, 0, 0.5], ["O", "4h", 0.1919, 0, 0.5], ["O", "4i", 0, 0.307, 0]], "relaxed_in": "r²SCAN", "starting_structure": "a calculated one from the Open Quantum Materials Database"}, "values": {"lines_allowed_by_symmetry": 6, "strongest_line_cm-1": null, "strongest_line_percent_of_area": null, "strongest_line_efficiency_1e-9_per_cm_per_sr": null, "total_efficiency_1e-9_per_cm_per_sr": null, "lines": [{"frequency_cm-1": 187, "symmetry": "B1g", "kinetic_energy_and_motion": "O 100%"}, {"frequency_cm-1": 409, "symmetry": "B1g", "kinetic_energy_and_motion": "O 100%"}, {"frequency_cm-1": 518, "symmetry": "B2g", "kinetic_energy_and_motion": "O 100%; stretches Ru–O"}, {"frequency_cm-1": 561, "symmetry": "B3g", "kinetic_energy_and_motion": "O 100%; stretches Ir–O"}, {"frequency_cm-1": 700, "symmetry": "Ag", "kinetic_energy_and_motion": "O 100%; stretches Ir–O and Ru–O"}, {"frequency_cm-1": 713, "symmetry": "Ag", "kinetic_energy_and_motion": "O 100%; stretches Ir–O and Ru–O"}], "optical_modes_by_where_symmetry_allows_them": {"Raman": "2Ag + 2B1g + B2g + B3g", "infrared": "3B1u + 3B2u + 3B3u"}}, "ground_state": {"method": "r²SCAN", "program": "dft", "energy_above_hull_meV_per_atom": 0, "magnetic_order": "antiferromagnetic"}, "notes_on_the_results": {"notes": ["In r²SCAN the crystal has no gap, so any laser would be in resonance.", "A separate calculation of its harmonic spectrum, by frozen waves, found no imaginary mode at its own wavevectors."]}, "run_times": {"this_property": ["r²SCAN finite-difference Γ-point phonons with their ground state (12 atoms, 672 k-points, spin-polarised): 19 min on 16 vCPUs (AMD EPYC)."]}}